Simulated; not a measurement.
{"formula": "Ta2RuPtSn2", "space_group": "I-42d", "property": "point defect", "of": {"defect": "Sn vacancy"}, "method": {"name": "HSE06 supercell at one k-point, with the atoms held where r²SCAN left them after a search in PBEsol, and corrected for its size", "program": "VASP 6.6.1, with our DFT code for the band gap and the permittivities, and pydefect 0.10.1 for the correction"}, "notes": ["Charges from +2 to −4 were calculated, in a supercell of 60 atoms whose images lie 11.6 Å apart. There, at one mean-value k-point, away from Γ, VASP relaxed 17 defect structures with PBEsol, and then, with r²SCAN, the best at each charge that the defect held. A relaxation stops, often at its first step in the second functional, once it is predicted to gain under 4 meV more in the first or 8 meV in the second, and that gain is counted. One that runs out of steps may have up to 50 meV left. The size correction (after Kumagai and Oba) uses a static permittivity of 27 to 28 by axis.", "Each charge's spin was chosen at a k-point that splits degenerate levels, and in PBEsol unless another came close there, so a higher one may be the true one.", "The remaining notes are on the crystal's structure and ground state.", "In an intermetallic compound, boride, carbide or silicide of a transition metal, the gap in r²SCAN can be too wide as well as too narrow."], "caution": "Some of these results are doubtful; see the notes after them.", "structure": {"cell": {"a": 6.205, "c": 12.374}, "sites": [["Ta", "8d", 0.2424, 0.25, 0.125], ["Ru", "4a", 0, 0, 0], ["Pt", "4b", 0, 0, 0.5], ["Sn", "8d", 0.7547, 0.25, 0.125]], "relaxed_in": "r²SCAN", "starting_structure": "a calculated one from the Open Quantum Materials Database"}, "values": {"host_band_gap_eV": 1.44, "stable_charges": [2, 1, 0, -1, -2, -3, -4], "transition_levels": [{"charges": "+2/+1", "above_valence_band_eV": 0.46, "below_conduction_band_eV": 0.99}, {"charges": "+1/0", "above_valence_band_eV": 0.62, "below_conduction_band_eV": 0.83}, {"charges": "0/-1", "above_valence_band_eV": 0.83, "below_conduction_band_eV": 0.61}, {"charges": "-1/-2", "above_valence_band_eV": 0.92, "below_conduction_band_eV": 0.53}, {"charges": "-2/-3", "above_valence_band_eV": 1.22, "below_conduction_band_eV": 0.23}, {"charges": "-3/-4", "above_valence_band_eV": 1.36, "below_conduction_band_eV": 0.09}]}, "ground_state": {"method": "r²SCAN", "program": "our DFT code", "energy_above_hull_meV_per_atom": 0, "magnetic_order": "none"}, "notes_on_the_results": {"notes": ["VASP then ran HSE06 on seven of the defect's structures and on the perfect cell, with the atoms held. Those are the states that were stable in r²SCAN or might become so, and the hybrid hasn't tested any other charge. The valence-band top is the perfect cell's highest level, moved by r²SCAN's step from its k-point to the true top, and the gap of 1.4 eV is HSE06's by our DFT code. These values leave out spin–orbit coupling, which narrows the ground state's gap by 0.05 eV.", "As the Fermi level rises through the gap, the defect's charge goes from +2 to +1, then 0, then −1, then −2, then −3, then −4. (+2/+1) lies 0.46 eV above the valence-band top and 0.99 eV below the conduction-band bottom. (+1/0) lies 0.62 eV above the valence-band top and 0.83 eV below the conduction-band bottom. (0/−1) lies 0.83 eV above the valence-band top and 0.61 eV below the conduction-band bottom. (−1/−2) lies 0.92 eV above the valence-band top and 0.53 eV below the conduction-band bottom. (−2/−3) lies 1.22 eV above the valence-band top and 0.23 eV below the conduction-band bottom. (−3/−4) lies 1.36 eV above the valence-band top and 0.09 eV below the conduction-band bottom.", "Counting from the valence-band top, the study from r²SCAN's energies, in the same gap, has (+2/+1) at 0.45 eV; (+1/0) at 0.62 eV; (0/−1) at 0.85 eV; (−1/−2) at 0.97 eV; (−2/−3) at 1.23 eV; (−3/−4) at 1.41 eV. Not all of that study's levels are settled.", "At a charge of 0, its 2 nearest Ru (at first 2.67 Å away) move about 0.1 Å inwards, its 2 nearest Pt (at first 2.70 Å away) move about 0.05 Å inwards, and its 6 nearest Ta (at first 3.03 to 3.18 Å away) move by under 0.05 Å on average. At a charge of −1, with one unpaired electron and 49% of the atoms' spin on four Ta, its 2 nearest Ru (at first 2.67 Å away) move about 0.05 Å inwards, its 2 nearest Pt (at first 2.70 Å away) move about 0.05 Å inwards, and its 6 nearest Ta (at first 3.03 to 3.18 Å away) move about 0.05 Å inwards. At a charge of +1, with one unpaired electron, its 2 nearest Ru (at first 2.67 Å away) move about 0.1 Å inwards, its 2 nearest Pt (at first 2.70 Å away) move about 0.05 Å inwards, and its 6 nearest Ta (at first 3.03 to 3.18 Å away) move by under 0.05 Å on average. At a charge of −2, with two unpaired electrons and 69% of the atoms' spin on five Ta, its 2 nearest Ru (at first 2.67 Å away) move by under 0.05 Å on average, its 2 nearest Pt (at first 2.70 Å away) move about 0.05 Å inwards, and its 6 nearest Ta (at first 3.03 to 3.18 Å away) move about 0.05 Å inwards. At a charge of +2, its 2 nearest Ru (at first 2.67 Å away) move about 0.1 Å inwards, its 2 nearest Pt (at first 2.70 Å away) move about 0.1 Å inwards, and its 6 nearest Ta (at first 3.03 to 3.18 Å away) move about 0.05 Å outwards.", "This method has missed carriers that trap themselves on low-spin Co in its oxides, so it may miss one on Pt and Ru here, and a level near a band edge may in truth be deeper. That near the conduction-band bottom, and at so high a charge, (−2/−3) and (−3/−4) may not lie in the gap at all, given the error of the correction for the cell's size.", "In r²SCAN another spin lay about as low at a charge of −1 and −2. The hybrid wasn't run with that spin, so such a charge may be more stable than it seems here.", "The charges +1, 0, −1 and −3 are stable by 0.10 eV at most, which is within this method's error, so they may not all be stable."], "on_the_method": {"known_error": "This sort of defect wasn't checked systematically, but donors' levels deeper than 0.1 eV were 0.3 eV from measured ones on average, and anion vacancies' 0.5 eV."}}, "run_times": {"this_property": ["Our DFT code, r²SCAN single point (12 atoms, 36 k-points): 12 s on 4 vCPUs (Intel Xeon).", "Our DFT code, HSE06 single point with band energies (12 atoms, 75 k-points, bands at 4 k-points): 81 s on 16 vCPUs (AMD EPYC).", "Our DFT code, r²SCAN single point with band energies (12 atoms, 75 k-points, bands at 4 k-points): 10 s on 4 vCPUs (Intel Xeon).", "Our DFT code, r²SCAN DFPT Γ-point phonons, permittivity and Born charges with their ground state (12 atoms, 5×5×5 k-mesh, further k-points of its own for the field's response): 80 s on 16 vCPUs (AMD EPYC).", "pydefect, finite-size charge corrections, 28 runs: 1 to 3 s each on 4 vCPUs (AMD EPYC), summing to 54 s.", "Its runs, timed or not, include those on the perfect crystal, and the semilocal search for the defect's structures."]}}